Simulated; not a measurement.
{"formula": "Cu2In2SeS3", "space_group": "C2", "property": "point defect", "of": {"defect": "Se on S's site", "site": ["S", "4c", 0.25, 0.7368, 0.7243]}, "method": {"name": "DD-RSH-CAM supercell at one k-point, with the atoms held where r²SCAN left them after a search in PBEsol, and corrected for its size", "program": "VASP 6.6.1, with our DFT code for the band gap and the permittivities, and pydefect 0.10.1 for the correction", "known_error": "This sort of defect wasn't checked systematically, but donors' levels deeper than 0.1 eV were 0.4 eV from measured ones on average, and anion vacancies' 0.2 eV."}, "notes": ["Those differ slightly, which adds to the error of any difference between the runs, and can by itself fail a check.", "An electron that might trap itself beside it wasn't sought. Only the nearest neighbours are listed, so longer bonds may be left out.", "The remaining notes are on the crystal's structure and ground state.", "r²SCAN puts Cu's and Ag's filled d levels too high, so such a compound's gap is typically 0.6 to 1.1 eV too narrow, and can close."], "caution": "Some of these results are doubtful; see the notes after them.", "values": {"host_band_gap_eV": 1.5, "stable_charges": [0], "transition_levels": []}, "structure": {"cell": {"a": 12.565, "b": 5.593, "c": 5.586, "beta": 116.28}, "sites": [["Cu", "4c", 0.1324, 0, 0.3984], ["In", "4c", 0.1263, 0.4805, 0.8717], ["Se", "2a", 0, 0.7727, 0], ["S", "2b", 0, 0.2086, 0.5], ["S", "4c", 0.25, 0.7368, 0.7243]], "relaxed_in": "r²SCAN", "starting_structure": "a calculated one from the Open Quantum Materials Database"}, "ground_state": {"method": "r²SCAN", "program": "our DFT code", "energy_above_hull_meV_per_atom": 3, "magnetic_order": "none"}, "notes_on_the_results": {"notes": ["Charges from +2 to −2 were calculated, in a supercell of 48 atoms whose images lie 10.5 Å apart. There, at one mean-value k-point, away from Γ, VASP relaxed 14 defect structures with PBEsol, and then, with r²SCAN, the best at each charge that the defect held. A relaxation stops, often at its first step in the second functional, once it is predicted to gain under 4 meV more in the first or 8 meV in the second, and that gain is counted. One that runs out of steps may have up to 50 meV left. The size correction (after Kumagai and Oba) uses a static permittivity of 11.1 to 11.9 by axis, from our DFT code's perturbation theory with r²SCAN. That functional gives this crystal a direct gap of only 0.29 eV, so the permittivity is a rough one, from a coarse k-mesh that avoids the points of high symmetry. Of two sites it is on the one that is lowest at a charge of 0, by 0.01 eV in PBEsol. Its other charges were started only there, and on another site its levels may differ.", "VASP then ran DD-RSH-CAM on one of the defect's structures and on the perfect cell, with the atoms held. Those are the states that were stable in r²SCAN or might become so, and the hybrid hasn't tested any other charge. The valence-band top is the perfect cell's highest level, moved by r²SCAN's step from its k-point to the true top, and the gap of 1.5 eV is DD-RSH-CAM's by our DFT code. DD-RSH-CAM's share of exact exchange falls from 100% at short range to 10% at long range, which is the inverse of the crystal's electronic permittivity, and is half way between at 0.4 Å. In our tests DD-RSH-CAM gives Cu₂O its measured gap, but makes those of CuCl, CuBr and CuI 0.5 to 0.8 eV too wide.", "The defect is neutral at every Fermi level, with no level found in the gap. No positive state was found to be stable in the gap. No negative state was found to be stable in the gap.", "Counting from the valence-band top, the study from r²SCAN's energies, in HSE06's gap of 1.1 eV, has no level in the gap.", "At a charge of 0, it has 2 Cu at 2.42 to 2.46 Å and 2 In at 2.59 Å, where S had 2 Cu at 2.30 Å and 2 In at 2.50 Å."]}, "run_times": {"this_property": ["Our DFT code, r²SCAN DFPT permittivity and Born charges with their ground state (8 atoms, 216 k-points, 1,617-point k-mesh for the density and further k-points of its own for the field's response): 8 s on one H100 GPU.", "Our DFT code, RPA@r²SCAN dielectric matrix at one q-point with its ground state (8 atoms, 4 k-points, 734 empty bands, 150 eV screening cutoff): 14 s on 16 vCPUs (AMD EPYC).", "Our DFT code, DD-RSH-CAM single point (8 atoms, 100 k-points): 2.0 min on 16 vCPUs (AMD EPYC).", "Our DFT code, r²SCAN single point (8 atoms, 48 k-points): 8 s on 4 vCPUs (AMD EPYC).", "Our DFT code, HSE06 single point (8 atoms, 100 k-points): 77 s on 16 vCPUs (AMD EPYC).", "Our DFT code, r²SCAN single point with band energies (8 atoms, 135 k-points, bands at 4 k-points): 17 s on 4 vCPUs (AMD EPYC).", "Our DFT code, r²SCAN DFPT permittivity and Born charges with their ground state (8 atoms, 48 k-points): 1.9 min on 16 vCPUs (AMD EPYC).", "Our DFT code, r²SCAN DFPT Γ-point phonons with their ground state (8 atoms, 48 k-points): 12 min on 16 vCPUs (AMD EPYC).", "pydefect, finite-size charge corrections, 12 runs: 1 to 2 s each on 4 vCPUs (AMD EPYC), summing to 16 s.", "Its runs, timed or not, include those on the perfect crystal, and the semilocal search for the defect's structures."]}}